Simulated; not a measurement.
{"formula": "RbTlBeF4", "space_group": "P2_1/m", "property": "orbital make-up of the electronic states", "method": {"name": "r²SCAN, with Löwdin's projections of the states", "program": "our DFT code", "known_error": "In our tests on 61 crystals, our DFT code and VASP agreed within 0.05 eV on a centre and 1 point on a share nine times in ten, but another choice of orbitals often changes a share by 10 to 60% of itself, and typically moves a centre by 0.1 eV, or by 0.3 for an early metal's d and 0.7 for a metal's p."}, "notes": ["Our DFT code projects the states on free atoms' orbitals, made orthogonal by Löwdin's method, and our own script averages over energy, so counts and shares are approximate.", "A shell's centre is the mean energy of the middle 80% of its filled states, over all its element's atoms, and its marks are the means around their 10% and 90% points. Its count includes its share of the bonds, so a formally empty shell has one too.", "What a shell has below the lowest energy that is counted, as in the 2s bands of N, O and F, is left out, so its count can be short.", "Energies are from the valence-band top, and states are counted down to −12 eV, or −17 for Rb 4p and Tl 6s. A shell may have gaps between its marks, so its centre is a mean and needn't be a level. Weight in a distant band can pull a mark far out, and the centre too.", "The shares of the highest filled and the lowest empty state are means over any states that are degenerate with them. Those within 0.3 eV can differ, since a flatter band nearby can outweigh that state.", "The rest of the states lies in shells that aren't named, such as most elements' outer s, or in no orbital, as between the atoms. Most metals' empty p shells aren't projected on, so their neighbours' counts and shares take in part of that weight.", "These states are calculated without spin–orbit coupling, which would split Rb 4p and Tl 6p.", "The remaining notes are on the crystal's structure and ground state.", "Without spin–orbit coupling, the gap in r²SCAN of a halide of Tl or Pb is typically about 10% too narrow.", "With spin–orbit coupling a gap in r²SCAN is usually too narrow, so it needn't be nearer the real one than the gap without."], "structure": {"cell": {"a": 5.767, "b": 5.709, "c": 7.965, "beta": 105.98}, "sites": [["Rb", "2e", 0.2146, 0.25, 0.0228], ["Tl", "2e", 0.297, 0.25, 0.5545], ["Be", "2e", 0.8081, 0.25, 0.2317], ["F", "2e", 0.6029, 0.25, 0.321], ["F", "2e", 0.7067, 0.25, 0.0298], ["F", "4f", 0.0269, 0.5309, 0.7135]], "relaxed_in": "r²SCAN", "starting_structure": "a calculated one from the Alexandria database"}, "values": {"filled_shells": {"Rb 4p": {"electrons_per_atom": 5.9, "centre_eV": -7.9, "lower_mark_eV": -8.1, "upper_mark_eV": -7.5}, "Tl 6s": {"electrons_per_atom": 1.8, "centre_eV": -1.58, "lower_mark_eV": -4.1, "upper_mark_eV": -0.1}, "Tl 6p": {"electrons_per_atom": 0.4, "centre_eV": -2.48, "lower_mark_eV": -4.4, "upper_mark_eV": -0.6}, "F 2p": {"electrons_per_atom": 5.7, "centre_eV": -2.33, "lower_mark_eV": -3.9, "upper_mark_eV": -1.3}}, "shares_within_0.3_eV_of_the_valence_band_top_percent": {"Tl 6s": 54, "F 2p": 41, "Tl 6p": 3, "the rest": 2}, "shares_within_0.3_eV_of_the_conduction_band_bottom_percent": {"Tl 6p": 76, "F 2p": 5, "Tl 6s": 1, "the rest": 18}, "shares_of_the_highest_filled_state_percent": {"Tl 6s": 58, "F 2p": 39, "Tl 6p": 2, "the rest": 1}, "shares_of_the_lowest_empty_state_percent": {"Tl 6p": 63, "Tl 6s": 3, "F 2p": 2, "the rest": 32}}, "ground_state": {"method": "r²SCAN", "program": "our DFT code", "energy_above_hull_meV_per_atom": 24, "magnetic_order": "none"}, "notes_on_the_results": {"notes": ["The highest energy at which Rb 4p holds most of the states is −7.62 eV, and the next band begins 3.20 eV above that."]}, "run_times": {"this_property": ["Our DFT code, r²SCAN single point with density of states (14 atoms, 100 k-points, 800-point k-mesh for the density of states): 41 s on 16 vCPUs (Intel Xeon)."]}}